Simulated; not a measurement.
{"material": "amorphous Sb₁₃Ga₁₂Se₄₇.₂Te₂₇.₈", "family": "chalcogenide glasses", "design": {"Ge": 0, "As": 0, "Sb": 13, "Si": 0, "Ga": 12, "chalcogens": {"Se": 63, "Te": 37}}, "nominal_atomic_percent": {"Sb": 13, "Ga": 12, "Se": 47.25, "Te": 27.75}, "method": "A learned potential (a NEP fitted to r²SCAN-D3) cooled 16 melts of about 400 atoms from 1400 K at 0.5 K/ps in LAMMPS. The melts were cooled under 0.1 GPa, which was then released. The densities and neighbours are the potential's, at 300 K, over the 16 that stayed amorphous. The mean coordination counts an atom's neighbours, which lie within 1.18 times the sum of the covalent radii. The neighbours are counted in the same way. The rest are means over small cells, which the potential quenched faster. r²SCAN-D3 in the DFT code relaxed the atoms without spin, in a cell whose volume the potential had set, and HSE06 was run on the result. A gap lies between a cell's highest filled and lowest empty levels at Γ. The gap without tail states leaves about four orbitals per hundred atoms out of each band. The formation energy is from the elements' crystals, with no correction. The quench is many orders of magnitude faster than any real melt's, and the glass has no hydrogen or pores, so a deposited film may be denser or lighter. This composition may crystallise or unmix when it is really melted. In tests r²SCAN-D3 lowered the potential's resting cells by 20 to 75 meV/atom, so the potential's structures are approximate. No glass with Sb and without Ge was compared with measurements. In such selenides this potential has given Sb four Se at 2.72 Å, where measured Ge–Ga–Sb–Se glasses have three at 2.58 Å, so this network may be its artefact.", "check_against_measurements": {"summary": "This method's density was compared with 44 bulk chalcogenide glasses. It was 5% low on average and 12% low at worst, and a change between any two was off by 4.4% (root mean square). Between like glasses of one series it did no better than keeping the volume of an atom constant. The error follows the composition, for a reason that is unchecked. Ge–As–Se glasses with at most 25% Ge and at least 60% Se were 6 to 10% too light and GeS₂ 12%, while selenides with 33 to 40% Ge were within 2%, glasses with Ga within about 3%, and tellurides 0 to 5% too light. The number density is the same quantity over the known mean mass, so it has the same errors. No deposited film was compared, and nor was any gap, formation energy or coordination number.", "properties": {"density": {"bar": "met", "least_change_taken_as_resolved": "13%"}, "number density": {"bar": "met", "least_change_taken_as_resolved": "13%"}}}, "density_g_per_cm3": {"mean": 5.167, "standard_error": 0.007}, "atoms_per_nm3": {"mean": 32.103, "standard_error": 0.044}, "formation_energy_ev_per_atom": {"mean": -0.194, "standard_error": 0.004}, "each_glass_density_g_per_cm3": [5.123, 5.133, 5.16, 5.164, 5.205, 5.18, 5.152, 5.124, 5.216, 5.178, 5.186, 5.179, 5.177, 5.136, 5.152, 5.201], "small_cells": {"asked": 6, "relaxed": 6, "with_hse06": 6, "whose_relaxation_ended_early": 0, "with_crystalline_order": 0}, "run_times": ["a learned potential's quench at 0.5 K/ps in LAMMPS, 4 melts to a run, 4 runs (400 atoms): 4,925 to 5,523 s each on 4 vCPUs (AMD EPYC).", "a learned potential's quench of 6 small cells in LAMMPS (80 atoms): 211 s on 4 vCPUs (AMD EPYC).", "r²SCAN-D3 relaxation, 6 runs (79 to 81 atoms): 310 to 751 s each on 16 vCPUs (Intel Xeon).", "r²SCAN-D3 single point, 6 runs (79 to 81 atoms): 10 to 33 s each on 16 vCPUs (AMD EPYC, Intel Xeon).", "HSE06 single point, 6 runs (79 to 81 atoms): 41 to 75 s each on 16 vCPUs (Intel Xeon)."]}